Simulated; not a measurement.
{"formula": "Ba3MnSb2O9", "space_group": "P-3m1", "property": "altermagnetism and spin splitting", "method": {"name": "r²SCAN+U (U = 1.7 eV on Mn)", "program": "dft", "known_error": "Its classing of a given order agreed with a second analysis for all 137 antiferromagnets in our tests, so it is as sure as the calculated order and structure."}, "notes": ["These values belong to the calculated collinear order, which may well not be the real one, and another order would have others.", "The values leave out spin–orbit coupling.", "The remaining notes are on the crystal's structure and ground state.", "A non-collinear magnetic order, of which none was calculated, may be lower.", "In our tests on oxides of divalent Mn or Ni, the gap in r²SCAN with a U was mostly too narrow, by up to 1.8 eV.", "r²SCAN+U can choose the wrong magnetic order, or give one to a crystal that really has none."], "structure": {"cell": {"a": 5.817, "c": 7.161}, "sites": [["Ba", "1a", 0, 0, 0], ["Ba", "2d", "1/3", "2/3", 0.3432], ["Mn", "1b", 0, 0, 0.5], ["Sb", "2d", "1/3", "2/3", 0.8299], ["O", "3e", 0.5, 0, 0], ["O", "6i", 0.172, 0.828, 0.6796]], "relaxed_in": "r²SCAN+U (U = 1.7 eV on Mn)", "starting_structure": "a calculated one from the Alexandria database"}, "values": {"is_altermagnet": false, "largest_spin_moment_within_a_sphere_μB": 4.2}, "measured": ["Measured on Ba3MnSb2O9 (C2/c): ordered moment 4.08 μB (for Mn, 2.3 K, powder neutron diffraction)."], "ground_state": {"method": "r²SCAN+U", "program": "dft", "energy_above_hull_meV_per_atom": 0, "magnetic_order": "antiferromagnetic"}, "notes_on_the_results": {"notes": ["In the calculated order, spins are opposed in 2/3 of the Mn–Mn pairs at 5.82 Å and in all at 7.16 Å. The real crystal's pattern can be another.", "It isn't an altermagnet, since a translation takes one spin's atoms to the other's, which makes the two spins' bands the same at every k-point. None of the orders that were searched is one."]}}